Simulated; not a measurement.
{"formula": "Li2BeSiS4", "space_group": "I-4", "property": "effective masses", "method": {"name": "r²SCAN without spin–orbit coupling or phonons, as the bare bands' conductivity masses, averaged over each edge's carriers at 300 K", "program": "The DFT code and BoltzTraP2 26.3.1", "known_error": "In our tests against HSE06 with spin–orbit coupling, r²SCAN's mean masses were 8% off for the electrons of 12 semiconductors and 13% off for the holes of nine, which were mostly too light."}, "notes": ["A carrier's mass is the harmonic mean over directions.", "The distance to the next band is the least at one k-point, among the states within 0.1 eV of the edge.", "The remaining notes are on the crystal's structure and ground state.", "The gap in r²SCAN is typically 20 to 30% too narrow, by our tests."], "values": {"electron_mass_mₑ": 0.44, "electron_density_of_states_mass_mₑ": 0.43, "effective_density_of_conduction_states_at_300_K_per_cm3": 7.2e+18, "conduction_bottom_at": "Γ", "distance_to_the_next_conduction_band_eV": 1.33, "hole_mass_mₑ": 1.4, "hole_masses_by_direction_mₑ": {"in the ab plane": 1.5, "along c": 1.1}, "hole_density_of_states_mass_mₑ": 1.5, "effective_density_of_valence_states_at_300_K_per_cm3": 4.8e+19, "valence_top_at": "Γ", "distance_to_the_next_valence_band_eV": 0.21}, "structure": {"cell": {"a": 5.488, "c": 9.454}, "sites": [["Li", "2a", 0, 0, 0], ["Li", "2c", 0, 0.5, 0.25], ["Be", "2b", 0, 0, 0.5], ["Si", "2d", 0, 0.5, 0.75], ["S", "8g", 0.2033, 0.2516, 0.6226]], "relaxed_in": "r²SCAN", "starting_structure": "a calculated one from the Alexandria database"}, "ground_state": {"method": "r²SCAN", "program": "dft", "energy_above_hull_meV_per_atom": 0, "magnetic_order": "none"}, "run_times": {"this_property": ["r²SCAN single point with band energies, 2 runs (8 atoms, 75 k-points): 5 s (bands at 3 k-points) and 12 s (bands at 67 k-points) on 4 vCPUs (AMD EPYC).", "r²SCAN single point with band energies, 4 runs (8 atoms, 75 k-points): from 6 s (bands at 258 k-points) to 10 s (bands at 320 k-points) on 16 vCPUs (AMD EPYC), summing to 29 s.", "BoltzTraP2, band interpolation and Boltzmann transport (8 atoms, 4 bands, 585 irreducible k-points): 35 s on 4 vCPUs (AMD EPYC).", "Together these used 11 vCPU-minutes."]}}